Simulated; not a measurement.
{"series": "Films of Cu3Al (space group Fm-3m) with diffuse faces", "what_changes": "the face and the current's direction", "about": "These values are gathered from the members' own records, and the series may have further members that aren't given here. A pair of members is compared in the methods that have both. The methods disagree on it if two put it in opposite orders, each by more than any stated margin, and it's otherwise too close to tell if one is within that margin. Signs are counted likewise. A percentage is null where the mean size is within the margin. Agreement between methods doesn't show that they're right.", "quantities": [{"quantity": "the resistivity at 10 nm and 295 K, in µΩ cm", "methods_and_checks": ["Plane-wave PAW DFT, on perfect crystals, each at its functional's own 0 K lattice. Each film or square line is a flawless single crystal at 295 K, with the bulk's bands, and with walls that are assumed to scatter every electron diffusely. Grain boundaries, liners, surface states and confinement are left out, so the narrowest widths only show that model's limit. It's solved in the relaxation-time approximation, in which each state takes the transport time of the nearest patch of the Fermi surface in the bulk's full Boltzmann solution for scattering by phonons. A mean is over 192 evenly spread orientations, as for long grains in series. This model passed its lab check on elemental metals' films. With diffuse faces the main method differed from 16 measured rises in resistivity of thin single-crystal films, of 6 elemental metals and nearly all from one laboratory, by 39% on average (12 too low), where our limit for passing is 50%, and gave about half of the one magnet's. It differed from 12 less certain values by a factor of 1.5 on average. An earlier study of this model missed a stricter limit on more films. Lines are unchecked. No compound has a firm check. The indices count a conventional cell whose a, b and c are 5.78, 5.78 and 5.78 Å. In r²SCAN the program warned that its phonons hadn't converged with their meshes. Its lattice has imaginary harmonic phonons at 295 K in PBEsol and RPBE, of up to 3.7i meV. Whether the real crystal keeps this structure wasn't calculated."], "members": [{"member": "(001), with the current along [110]", "r²SCAN": 7.73}, {"member": "(001), with the current at right angles to [110]", "r²SCAN": 7.73}, {"member": "(110), with the current along [1-10]", "r²SCAN": 7.33}, {"member": "(110), with the current at right angles to [1-10]", "r²SCAN": 6.74}, {"member": "(111), with the current along [10-1]", "r²SCAN": 8.3}, {"member": "(111), with the current at right angles to [10-1]", "r²SCAN": 8.3}]}]}